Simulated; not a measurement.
{"formula": "Mn4Al11", "space_group": "P-1", "property": "a calculation that gave no result", "of": {"calculation": "a search for hops in a learned potential", "settings": {"ion": "Al", "by": "vacancy"}}, "method": {"name": "a search for hops in a learned potential, for the crystal as relaxed in r²SCAN", "program": "UPET 0.3.1, and the DFT code"}, "notes": ["The remaining notes are on the crystal's structure and ground state.", "r²SCAN can give a metal moments that are too large, or that the real one lacks, and can choose the wrong order."], "structure": {"cell": {"a": 5.006, "b": 5.099, "c": 8.804, "alpha": 74.72, "beta": 87.98, "gamma": 79.9}, "sites": [["Mn", "2i", 0.3235, 0.8635, 0.5969], ["Mn", "2i", 0.3373, 0.6107, 0.1287], ["Al", "1a", 0, 0, 0], ["Al", "2i", 0.0659, 0.8441, 0.318], ["Al", "2i", 0.154, 0.5411, 0.8735], ["Al", "2i", 0.1602, 0.3003, 0.3778], ["Al", "2i", 0.4142, 0.3419, 0.6313], ["Al", "2i", 0.4763, 0.1054, 0.1274]], "relaxed_in": "r²SCAN", "starting_structure": "a measured one from the Crystallography Open Database"}, "ground_state": {"method": "r²SCAN", "program": "dft", "energy_above_hull_meV_per_atom": 9, "magnetic_order": "ferrimagnetic"}, "notes_on_the_results": {"notes": ["No barrier is given for Al by vacancies in all three directions, since the lowest path that was found between Al's own sites needs a hop of 2.83 Å, while Mn's lie 2.42 Å from them, so that a cycle of jumps through those, which isn't tried, may be lower. So DFT had no sound path to calculate. The search ran in the learned potential PET-OMat, in a supercell of 60 atoms that repeats every 10.2 Å, with the crystal's lattice held. The vacancy and its saddles were then relaxed again in a cell of 300 atoms (17.0 Å), whose energies are given. The vacancy is lowest at Al2. It is 0.18 eV higher at Al1, 0.51 eV higher at Al4, 0.56 eV higher at Al5 and 0.94 eV higher at Al3. Energies are counted from the vacancy's lowest form. The vacancy's lowest hops are one from Al2 to Al1, of 2.72 Å, with its saddle at 0.18 eV; one from Al2 to Al4, of 2.64 Å, at 0.58 eV; one from Al2 to Al5, of 2.62 Å, at 0.61 eV; another from Al2 to Al4, of 2.64 Å, at 0.78 eV; one from Al2 to Al4, of 2.83 Å, at 0.78 eV. Of 33 candidate hops, 9 were followed to a saddle. As the potential relaxes them, without DFT, the hops that it followed to a saddle cross the crystal in all three directions at 0.81 eV, which fails a check and may be far off. That figure doesn't count as a value. Every barrier, place, length and energy here, but the perfect crystal's, comes from structures that the learned potential relaxed and DFT didn't. In the supercell the potential has 0.85 eV for the saddle that limits its own easiest path, and on the same structures, with no atom moved, a second potential, MACE-MPA-0, has 0.73 eV."]}, "run_times": {"this_calculation": ["The learned potential PET-OMat, relaxations and nudged elastic bands for a vacancy's hops, then single points of the smaller cell in MACE-MPA-0 (59 atoms, at least 9 paths, minima and saddles relaxed again with 299 atoms): 2.6 min on 16 vCPUs (Intel Xeon)."]}}